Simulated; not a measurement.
{"formula": "CeHfGe2O8", "space_group": "I-4m2", "property": "relaxed structure and formation energy", "method": {"name": "r²SCAN", "program": "dft", "known_error": "On oxides and halides in our tests, it missed measured formation enthalpies by 0.07 eV per atom and volumes by 1% on average. Its competing phases and elements may have used any of our builds. Put on one zero, their energies agreed within 0.13 meV per atom in nine of ten, but about one magnetic run in fifty ended in another state."}, "notes": ["A learned potential took the relaxation's first steps, and DFT finished it. No distortion of lower symmetry was looked for, except any that an order of spins or orbitals brings, so the crystal may be unstable against one.", "The values with spin–orbit coupling rest on a further run, with no atom moved. All the others leave it out.", "The hull is built from a list of measured and predicted phases of these elements, in the same method. Most of those were relaxed by a learned potential and then loosely by DFT, which in a few left the potential's cell as it was.", "In our tests the cohesive energies of 22 transition metals missed by 0.4 eV per atom on average, and a compound carries its elements' errors in proportion.", "A label such as Ge1 counts that element's sites, in the structure's order.", "The formation energy is relative to fcc Ce, hcp Hf, diamond Ge and O₂ molecules.", "Our list of phases has no other structure of this formula, so none was compared.", "The gap in r²SCAN is typically 20 to 30% too narrow, by our tests.", "With spin–orbit coupling a gap in r²SCAN is usually too narrow, so it needn't be nearer the real one than the gap without."], "structure": {"cell": {"a": 6.88, "c": 6.357}, "sites": [["Ce", "2a", 0, 0, 0], ["Hf", "2c", 0, 0.5, 0.25], ["Ge", "2b", 0, 0, 0.5], ["Ge", "2d", 0, 0.5, 0.75], ["O", "8i", 0.1943, 0, 0.6789], ["O", "8i", 0.3214, 0, 0.0552]], "relaxed_in": "r²SCAN", "before_relaxation": {"source": "a calculated one from the Alexandria database", "space_group": "I-4m2", "cell": {"a": 6.931, "c": 6.406}, "sites": [["Ce", "2a", 0, 0, 0], ["Hf", "2c", 0, 0.5, 0.25], ["Ge", "2b", 0, 0, 0.5], ["Ge", "2d", 0, 0.5, 0.75], ["O", "8i", 0.1944, 0, 0.6806], ["O", "8i", 0.3217, 0, 0.0532]]}}, "values": {"formation_energy_eV_per_atom": -2.739, "energy_above_hull_meV_per_atom": 59, "cohesive_energy_eV_per_atom": 6.14, "band_gap_eV": 2.29, "gap_is_direct": true, "least_direct_gap_eV": 2.29, "density_g_per_cm3": 6.53, "volume_Å3_per_atom": 12.54, "magnetic_order": "none", "formation_energy_with_spin_orbit_eV_per_atom": -2.739, "band_gap_with_spin_orbit_eV": 2.14, "least_direct_gap_with_spin_orbit_eV": 2.17, "dimensions_of_bonding": 3, "is_polar": false, "nearest_neighbours_Å": {"Ge–O": 1.74, "Hf–O": 2.15, "Ce–O": 2.24}, "neighbours": {"Ce": "8 O (4 at 2.24 and 4 at 2.44 Å)", "Hf": "8 O (4 at 2.15 and 4 at 2.30 Å)", "Ge1": "4 O at 1.76 Å [GeO₄ tetrahedron, angles 99 to 115°]", "Ge2": "4 O at 1.74 Å [GeO₄, with angles of 90 and 120°]", "O1": "1 Ge at 1.76 Å, 1 Hf at 2.15 Å (Ge–O–Hf 152°) and 1 Ce at 2.44 Å", "O2": "1 Ge at 1.74 Å, 1 Ce at 2.24 Å and 1 Hf at 2.30 Å"}, "shortest_distances_of_other_pairs_Å": {"Ce–Ge": 3.18, "Hf–Ge": 3.18, "Ce–Hf": 3.79, "Ge–Ge": 3.79}, "lowest_mixture_of_other_formulas": [{"formula": "HfGeO4", "space_group": "I4_1/a", "share_of_atoms": 0.5, "formation_energy_eV_per_atom": -2.828, "structure_is_from": "the Materials Project"}, {"formula": "CeO2", "space_group": "Fm-3m", "share_of_atoms": 0.25, "formation_energy_eV_per_atom": -3.718, "structure_is_from": "the Materials Project"}, {"formula": "GeO2", "space_group": "P4_2/mnm", "share_of_atoms": 0.25, "formation_energy_eV_per_atom": -1.818, "structure_is_from": "the Materials Project"}], "energy_above_that_mixture_meV_per_atom": 59}, "notes_on_the_results": {"notes": ["Through its 8 O, Ce shares edges with 4 Hf and 2 Ge, and corners with 4 Ge. Through its 8 O, Hf shares edges with 4 Ce and 2 Ge, and corners with 4 Ge. Through its 4 O, Ge1 shares edges with 2 Ce, and corners with 4 Hf. Through its 4 O, Ge2 shares edges with 2 Hf, and corners with 4 Ce.", "No moments survive from a start with parallel spins.", "The band gap is direct, at the zone-boundary point k = (0.5, 0, 0.5). The conduction bands are as low at the zone-boundary point k = (0.5, 0.5, 0.5), to within 0.01 eV. Here k is in the reciprocal axes of the conventional cell."]}, "run_times": {"relaxation_and_ground_state": ["The learned potential PET-MAD, first guess at the structure, which DFT may not use (12 atoms): 14 s on 4 vCPUs (Intel Xeon).", "r²SCAN single point, 3 runs (12 atoms): from 9 s (45 k-points) to 19 s (256 k-points) on 4 vCPUs (Intel Xeon), summing to 42 s.", "r²SCAN relaxation (12 atoms, 4×4×4 k-mesh, 5 steps): 16 s on 4 vCPUs (Intel Xeon).", "r²SCAN single point with band energies, 2 runs (12 atoms, 4×4×4 k-mesh): 14 s (bands at 61 k-points) and 21 s (bands at 50 k-points) on 4 vCPUs (Intel Xeon).", "r²SCAN+SOC single point with band energies (12 atoms, 45 k-points, bands at 9 k-points): 25 s on 4 vCPUs (Intel Xeon).", "r²SCAN+SOC single point with band energies (12 atoms, 45 k-points, with a search for the band edges over many further k-points): 19 s on 16 vCPUs (Intel Xeon).", "Together these used 14 vCPU-minutes."]}}